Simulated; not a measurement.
{"formula": "CdGa4Sb4S", "space_group": "R3m", "property": "surface energy and band edges", "of": {"face": "(1 0 -1 1)", "terminations": ["half a plane of Ga, with Sb at 0.19 Å, Ga at 0.75 Å and S at 0.91 Å beneath it as cut", "half a plane of Ga, with Sb at 0.55 Å, Ga at 0.73 Å, Sb at 1.30 Å and Cd at 1.49 Å beneath it as cut"]}, "method": {"name": "r²SCAN+rVV10 on a slab", "program": "dft"}, "notes": ["The cut leaves half of one plane on each side, and a face that ends in a whole plane can have very different values.", "The cut breaks 8.0 Ga–Sb (2.63 to 2.65 Å) and 1.3 Cd–S (2.63 Å) bonds per nm², for the two new faces together.", "The slab's two sides differ, so its energy and stress are their means, and any pair of numbers is in the order of the terminations.", "The slab is bare and stoichiometric. A learned potential (PET-OMat) chose its cut.", "The values leave out spin–orbit coupling.", "The remaining notes are on the crystal's structure and ground state.", "The ground state's two gaps alone don't show whether spin–orbit coupling has inverted the bands.", "With spin–orbit coupling a gap in r²SCAN+rVV10 is usually too narrow, unless the bands are inverted, so it needn't be nearer the real one than the gap without."], "caution": "Some of these results are doubtful; see the notes after them.", "structure": {"cell": {"a": 4.289, "c": 52.38}, "sites": [["Cd", "3a", 0, 0, 0], ["Ga", "3a", 0, 0, 0.1961], ["Ga", "3a", 0, 0, 0.3946], ["Ga", "3a", 0, 0, 0.5969], ["Ga", "3a", 0, 0, 0.7952], ["Sb", "3a", 0, 0, 0.1455], ["Sb", "3a", 0, 0, 0.5463], ["Sb", "3a", 0, 0, 0.7446], ["Sb", "3a", 0, 0, 0.9471], ["S", "3a", 0, 0, 0.3504]], "relaxed_in": "r²SCAN+rVV10", "starting_structure": "a calculated one, made by putting other elements into a structure from the Materials Project or the Crystallography Open Database and relaxing it with the learned potential PET-OMat", "slab": {"atoms": 100, "thickness_A": 18.5, "surface_cell": {"a": 8.58, "b": 17.63, "gamma": 97.0}}}, "values": {"mean_surface_energy_J_per_m2": null, "ionisation_energy_eV": null, "electron_affinity_eV": null}, "ground_state": {"method": "r²SCAN+rVV10", "program": "dft", "energy_above_hull_meV_per_atom": 8, "magnetic_order": "none"}, "notes_on_the_results": {"notes": ["As cut, the slab seems to have an electric field inside, from a polar cut or from charge that passes between its sides, and it wasn't relaxed. Another termination of this face needn't have one. Such a field tilts a slab's levels, and makes its energy depend on its thickness. So its figures are unreliable, and none is given as a value.", "The remaining notes are on the crystal's structure and ground state.", "In r²SCAN+rVV10, a gap as narrow as this crystal's is often half the real one, or less."], "on_the_method": {"known_error": "None applies, since it gives no value."}}, "run_times": {"this_property": ["The learned potential PET-OMat, first guess at the structure, which DFT may not use (10 atoms): 7 s on 4 vCPUs (Intel Xeon).", "The learned potential PET-OMat, screening and relaxations of candidate slabs, 5 runs (at most 128 atoms): from 20 s (1 face) to 6.9 min (14 faces) on 16 vCPUs (AMD EPYC), summing to 12 min.", "r²SCAN+rVV10 relaxation in a fixed cell, 6 runs (cell with vacuum): from 77 s (50 atoms, 6 k-points, 4 steps) to 8.1 min (100 atoms, 9 k-points, 4 steps) on 16 vCPUs (AMD EPYC), summing to 21 min.", "r²SCAN+rVV10 relaxation in a fixed cell (160 atoms, 9 k-points, cell with vacuum, 6 steps): 12 min on 32 vCPUs (AMD EPYC).", "r²SCAN+rVV10 single point, 32 runs: from 10 s (10 atoms, 112 k-points) to 20 min (100 atoms, 28 k-points, cell with vacuum) on 16 vCPUs, summing to 1.9 h.", "r²SCAN+rVV10 single point, 3 runs (10 atoms): from 57 s (98 k-points) to 1.9 min (140 k-points) on 4 vCPUs (Intel Xeon), summing to 4.0 min.", "r²SCAN+rVV10 single point, 2 runs (160 atoms, 13 k-points, cell with vacuum): 8.6 to 11 min each on 32 vCPUs (AMD EPYC).", "r²SCAN+rVV10 single point with band energies, 2 runs (80 atoms, cell with vacuum): 4.1 min (7 k-points, bands at 15 k-points) and 4.8 min (8 k-points, bands at 17 k-points) on 16 vCPUs (AMD EPYC).", "r²SCAN+rVV10 single point with band energies, 2 runs (10 atoms, bands at 1 k-point): 23 s (64 k-points) and 28 s (100 k-points) on 4 vCPUs (Intel Xeon).", "r²SCAN+rVV10 single point with band energies (160 atoms, 13 k-points, bands at 15 k-points, cell with vacuum): 19 min on 32 vCPUs (AMD EPYC).", "HSE06 single point with band energies (10 atoms, 64 k-points, bands at 2 k-points): 46 s on 16 vCPUs (AMD EPYC).", "HSE06 single point (50 atoms, 3 k-points, cell with vacuum): 26 min on 16 vCPUs (AMD EPYC).", "HSE06 single point (50 atoms, 4 k-points, cell with vacuum): 35 min on 32 vCPUs (AMD EPYC).", "Together these used 94 vCPU-hours.", "These runs were for 10 cuts of its faces together."]}}